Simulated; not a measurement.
{"formula": "Ti2AlC", "space_group": "P6_3/mmc", "property": "the elastic constants, and the bulk, shear and Young's moduli", "method": {"name": "small strains, starting from the crystal as relaxed in MS2", "program": "VASP 6.6.1", "run_in": "MS2", "as_run": ["VASP strained the relaxed crystal, in MS2."], "in_general": "The cell is strained slightly along each independent direction, its atoms are relaxed, and the elastic constants are read from the stresses, in the ground state's own method and magnetic order. The moduli are Hill's means for a dense polycrystal at 0 K. They say how a perfect crystal gives at first, and nothing of when it yields or breaks. Our DFT code, VASP or ABINIT gives the forces and stresses, and our own scripts fit the constants to them. Outside our DFT code they also relax the atoms, and they correct VASP's stress for its cutoff."}, "notes": ["VASP strained the relaxed crystal, in MS2."], "values": {"bulk_modulus_in_GPa": 148, "shear_modulus_in_GPa": 126, "Young's_modulus_in_GPa": 293}, "structure": {"cell": {"a": 3.054, "c": 13.657}, "sites": [["Ti", "4f", "1/3", "2/3", 0.5839], ["Al", "2c", "1/3", "2/3", 0.25], ["C", "2a", 0, 0, 0]], "relaxed_in": "MS2", "starting_structure": "a calculated one from the Materials Project"}, "notes_on_the_results": {"notes": ["Elastic constants in GPa (atoms relaxed under strains of about 2%, x along a and y in the plane of a and b): C₁₁ = 327, C₁₂ = 63.5, C₁₃ = 63.1, C₃₃ = 296, C₄₄ = 122.", "A polycrystal, by Hill's mean: bulk modulus 148 GPa, shear modulus 126 GPa, Young's modulus 293 GPa, Poisson's ratio 0.17."]}, "run_times": {"this_calculation": ["The learned potential PET-OMat, finite-difference Hessian to precondition DFT's relaxation, 4 runs (8 atoms): 12 to 13 s each on 4 vCPUs (AMD EPYC), summing to 51 s.", "VASP, MS2 relaxation in a fixed cell for the elastic constants, 2 runs (8 atoms, 2,420 k-points, 3 steps): 5.6 to 6.1 min each on 16 vCPUs (AMD EPYC).", "VASP, MS2 relaxation in a fixed cell for the elastic constants, 2 runs (8 atoms, 2,420 k-points, 3 steps): 17 to 25 min each on 32 vCPUs (AMD EPYC).", "Together these used 26 vCPU-hours."]}}